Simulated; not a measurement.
{"formula": "ScRuAl", "space_group": "Pnma", "property": "orbital make-up of the electronic states", "method": {"name": "r²SCAN, with Löwdin's projections of the states", "program": "our DFT code", "known_error": "In our tests on 61 crystals, our DFT code and VASP agreed within 0.05 eV on a centre and 1 point on a share nine times in ten, but another choice of orbitals often changes a share by 10 to 60% of itself, and typically moves a centre by 0.1 eV, or by 0.3 for an early metal's d and 0.7 for a metal's p."}, "notes": ["Our DFT code projects the states on free atoms' orbitals, made orthogonal by Löwdin's method, and our own script averages over energy, so counts and shares are approximate.", "A shell's centre is the mean energy of the middle 80% of its filled states, over all its element's atoms, and its marks are the means around their 10% and 90% points. Its count includes its share of the bonds, so a formally empty shell has one too.", "Energies are from the Fermi level, and states are counted down to −12 eV, or −17 for Sc 3d and Al 3p. A shell may have gaps between its marks, so its centre is a mean and needn't be a level. Weight in a distant band can pull a mark far out, and the centre too.", "Densities of states are of both spins, and are converged to about 5%, except beside narrow peaks and in dips. Those at the Fermi level are averaged over about 0.1 eV, so beside a steep edge they take in its tail.", "The rest of the states lies in shells that aren't named, such as most elements' outer s, or in no orbital, as between the atoms. Most metals' empty p shells aren't projected on, so their neighbours' counts and shares take in part of that weight.", "The d shell of Sc is wide enough to take in part of the neighbours' states, so its weight in the filled states and at the Fermi level can be too high."], "caution": "The crystal's structure or ground state is in some doubt; see the notes after the results.", "values": {"filled_shells": {"Sc 3d": {"electrons_per_atom": 1.7, "centre_eV": -2.16, "lower_mark_eV": -4.4, "upper_mark_eV": -0.5}, "Ru 4d": {"electrons_per_atom": 7.7, "centre_eV": -2.18, "lower_mark_eV": -3.8, "upper_mark_eV": -1.0}, "Al 3p": {"electrons_per_atom": 2.1, "centre_eV": -3.21, "lower_mark_eV": -5.9, "upper_mark_eV": -0.8}}, "states_at_the_fermi_level_per_eV_per_atom": 0.58, "mean_states_per_eV_per_atom_in_ranges_from_the_fermi_level": {"−1.5 to 0 eV": 0.68, "−0.3 to 0 eV": 0.5, "0 to 0.3 eV": 0.57, "0 to 1.5 eV": 0.64}, "shares_at_the_fermi_level_percent": {"Ru 4d": 32, "Sc 3d": 29, "Al 3p": 25, "the rest": 13}, "states_at_the_fermi_level_per_eV_per_atom_of_its_element": {"Sc 3d": 0.5, "Ru 4d": 0.56, "Al 3p": 0.44}}, "structure": {"cell": {"a": 6.528, "b": 3.886, "c": 7.96}, "sites": [["Sc", "4c", 0.0336, 0.25, 0.167], ["Ru", "4c", 0.2651, 0.25, 0.8523], ["Al", "4c", 0.1391, 0.25, 0.547]], "relaxed_in": "r²SCAN", "starting_structure": "a calculated one from the Alexandria database"}, "ground_state": {"method": "r²SCAN", "program": "our DFT code", "energy_above_hull_meV_per_atom": 58, "magnetic_order": "none"}, "notes_on_the_results": {"notes": ["Within 1.5 eV of the Fermi level the density of states, per eV and atom and averaged over about 0.1 eV, is highest (1.39) at the lower end of that range. Within 1.5 eV of the Fermi level it is lowest (0.39) at −0.50 eV.", "The remaining notes are on the crystal's structure and ground state.", "Another structure of this formula, one from OQMD in space group I4mm, lies 56 meV per atom below the crystal."]}, "run_times": {"this_property": ["Our DFT code, r²SCAN single point with density of states (12 atoms, 270 k-points, 1,530-point k-mesh for the density of states): 36 s on 16 vCPUs (Intel Xeon)."]}}